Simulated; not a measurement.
{"formula": "Cs2HfF6", "space_group": "P-3m1", "property": "point defect", "of": {"defect": "S on F's site"}, "method": {"name": "r²SCAN supercell at one k-point, searched from several starting structures in PBEsol, corrected for its size, and set against HSE06's band edges", "program": "VASP 6.6.1, with our DFT code for the band edges and the permittivity, and pydefect 0.10.1 for the correction", "known_error": "Twenty-four acceptors' levels were 0.26 eV from measured ones on average, and mostly too deep; formation energies were 0.5 eV off for Schottky and Frenkel pairs, nearly all in halides, and a like calculation of neutral oxygen vacancies was 0.8 eV off."}, "notes": ["Charges from +3 to −1 were calculated, in a supercell of 54 atoms whose images lie 10.0 Å apart. There, at one mean-value k-point, away from Γ, VASP relaxed 18 defect structures with PBEsol, and then, with r²SCAN, the best at each charge that the defect held. A relaxation stops, often at its first step in the second functional, once it is predicted to gain under 4 meV more in the first or 8 meV in the second, and that gain is counted. One that runs out of steps may have up to 50 meV left. The size correction (after Kumagai and Oba) uses a static permittivity of 7.2 to 7.5 by axis.", "The remaining notes are on the crystal's structure and ground state.", "The gap of a halide in r²SCAN is typically 25 to 35% too narrow, by our tests."], "caution": "The crystal's structure or ground state is in some doubt; see the notes after the results.", "structure": {"cell": {"a": 6.382, "c": 4.982}, "sites": [["Cs", "2d", "1/3", "2/3", 0.3033], ["Hf", "1a", 0, 0, 0], ["F", "6i", 0.1514, 0.8486, 0.7778]], "relaxed_in": "r²SCAN", "starting_structure": "a measured one from the Crystallography Open Database"}, "values": {"host_band_gap_eV": 9.58, "stable_charges": [3, 1, 0, -1], "further_charges_may_be_stable": true, "transition_levels": [{"charges": "+3/+1", "above_valence_band_eV": 2.58, "below_conduction_band_eV": 7.0}, {"charges": "+1/0", "above_valence_band_eV": 3.74, "below_conduction_band_eV": 5.83}, {"charges": "0/-1", "above_valence_band_eV": 5.33, "below_conduction_band_eV": 4.25}], "formation_energy_with_fermi_level_at_valence_band_top_eV": {"+3": -6.93, "+2": -4.11, "+1": -1.78, "0": 1.96, "-1": 7.29}, "formation_energy_with_fermi_level_in_mid_gap_eV": 1.96, "growth_for_these_energies": {"favours_the_defect": "most", "chemical_potentials_from_elements_at_0_K_eV": {"S": -0.09, "F": -3.85}, "in_equilibrium_with": ["solid Cs₂S₅ from the Materials Project", "solid Cs₄Hf₃S₁₄ (structure by analogy)", "solid Cs₂HfS₄ (structure by analogy)"]}, "unpaired_electrons": {"+3": 0, "+1": 0, "0": 1, "-1": 0}, "capture_of_a_carrier": {"charge_before": -1, "captures": "hole", "zero_phonon_line_eV": 5.33, "relaxation_energy_eV": 1.2, "mean_phonon_energy_meV": 39, "huang_rhys_factor": 30.5, "classical_barrier_to_nonradiative_capture_eV": 3.56, "emission_peak_if_radiative_eV": 4.13, "emission_width_at_300_K_eV": 0.64}}, "ground_state": {"method": "r²SCAN", "program": "our DFT code", "energy_above_hull_meV_per_atom": 0, "magnetic_order": "none"}, "notes_on_the_results": {"notes": ["Aligned by the mean electrostatic potential, HSE06's valence-band top lies 1.04 eV below r²SCAN's, and its conduction-band bottom 0.27 eV above r²SCAN's, whose gap is 8.27 eV with the supercell's settings. These values leave out spin–orbit coupling, which narrows the ground state's gap by 0.06 eV. Unless it is said below, a deep level stays put while those edges move, so its depth changes by that edge's shift.", "The level (+3/+1) takes more than one electron at once (negative U), and there the charge +2 lies 0.25 eV higher.", "At a charge of −1, it has 1 Hf at 2.35 Å and 4 Cs at 3.22 to 3.35 Å, where F had 1 Hf at 2.01 Å and 4 Cs at 3.10 to 3.30 Å. At a charge of 0, with one unpaired electron and 86% of the atoms' spin on one S, it has 1 Hf at 2.51 Å, 2 F at 2.96 to 3.04 Å and 4 Cs at 3.24 to 3.43 Å, where F had 1 Hf at 2.01 Å, 1 F at 2.78 Å and 4 Cs at 3.10 to 3.30 Å, and lies 0.3 Å off the site. At a charge of +1, it has 1 F at 1.79 Å, where F had 1 Hf at 2.01 Å (of which 1 Hf is now 2.54 Å away), and lies 0.7 Å off the site, and 3 F atoms have moved 0.7 to 0.9 Å towards the defect's site. At a charge of +3, it has 2 F at 1.64 to 1.68 Å, where F had 1 Hf at 2.01 Å (of which 1 Hf is now 4.08 Å away), and lies 2.3 Å off the site, and 2 F atoms have moved 1.4 to 1.6 Å towards the defect's site.", "At a charge of −1 the defect can capture a hole from the valence-band top, which frees 5.33 eV. The atoms then move, by 4.1 amu^½ Å in mass-weighted distance, and give 1.20 eV to phonons, so the emission peaks at 4.13 eV. Of that relaxation, 0.60 eV is the correction for the cell's size, mostly for the ions' polarisation beyond it. The motion and its forces are only those within the cell. By the forces that set off that motion, the phonons' mean energy is 39 meV, and so the Huang–Rhys factor is 31. That makes the band 0.51 eV wide at half its height in the cold, and 0.64 eV at 300 K. The two states' parabolas cross 3.6 eV up, which is the classical barrier to capture without light. Any error in HSE06's gap passes into these energies. Stiff modes rule the phonons' mean energy, so the Huang–Rhys factor is a lower bound. The hole is taken from its band's edge, though by this method it first traps itself in this crystal, by 1.89 eV, which would lower the zero-phonon line by as much. In our tests in GaN, this method's emission peaks were 0.15 to 0.9 eV too low.", "F₂ is taken as no richer than at 1000 K and 1 bar, and all else is at 0 K. With the Fermi level less than 2.31 eV above the valence-band top, or less than 2.29 eV below the conduction-band bottom, its energy is below zero, so it would form until it had pushed the Fermi level back.", "The size correction reaches 2.3 eV, so the energy at a charge of +3 is less sure. No charge more positive than +3 was calculated, though it may reach one, so a level may be missing, and the formation energy too high. At a charge of +3 it has moved so far that it is really an interstitial beside a vacancy. Only the nearest neighbours are listed, so longer bonds may be left out. HSE06 often makes so wide a gap too narrow, by a few tenths of an eV or, in the widest, by over 2 eV, so levels may lie further from one edge or both than is given, and one just inside the true gap may be missed. The edges' error also passes into the formation energies of charged states, and of those with a shallow or localised carrier.", "The remaining notes are on the crystal's structure and ground state.", "Learned potentials relaxed some other structures of this formula and put them higher, and DFT didn't calculate them, so one may still be lower."]}, "run_times": {"this_property": ["Our DFT code, r²SCAN single point (9 atoms, 60 k-points): 3 s on 4 vCPUs (Intel Xeon Platinum 8488C).", "Our DFT code, HSE06 single point with band energies (9 atoms, 36 k-points, bands at 2 k-points): 36 s on 16 vCPUs (Intel Xeon).", "Our DFT code, r²SCAN single point with band energies (9 atoms, 150 k-points, bands at 4 k-points): 8 s on 4 vCPUs (Intel Xeon 6975P-C).", "Our DFT code, r²SCAN DFPT Γ-point phonons, permittivity and Born charges with their ground state (9 atoms, 60 k-points, further k-points of its own for the field's response): 32 s on 4 vCPUs (AMD EPYC).", "pydefect, finite-size charge corrections, 20 runs: 2 to 3 s each on 4 vCPUs, summing to 44 s.", "Its runs, timed or not, include those on the perfect crystal, and any on an element, but not those behind its hull of competing phases."]}}